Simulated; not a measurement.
{"formula": "MgSc2MoO6", "space_group": "P1", "property": "Bader charges", "method": {"name": "r²SCAN+U (U = 2.7 eV on Mo), with Bader's analysis of the density", "program": "our DFT code", "known_error": "In our tests on over 100 crystals, our DFT code's and VASP's mean charges of an element differed by 0.01 e in the median, and by about 0.3 e at most, in perchlorates, where our DFT code's match a calculation with all the electrons."}, "notes": ["A Bader charge is not an oxidation state: in a salt it's usually smaller, and in an alloy it also counts how the atoms share the space.", "Our own script averages the atoms' charges, and gives any maximum of the density on a bond between two like atoms of a non-metal or metalloid to those atoms.", "The remaining notes are on the crystal's structure and ground state.", "The gap in r²SCAN+U may be too narrow, but a U on Mo or W can also open a gap in a crystal that is really a metal.", "r²SCAN+U can choose the wrong magnetic order, or give one to a crystal that really has none."], "structure": {"cell": {"a": 5.254, "b": 5.256, "c": 5.57, "alpha": 117.36, "beta": 90.37, "gamma": 119.53}, "sites": [["Mg", "1a", 0, 0, 0], ["Sc", "1a", 0.2052, 0.4234, 0.6326], ["Sc", "1a", 0.7142, 0.4241, 0.1383], ["Mo", "1a", 0.5073, 0.0109, 0.5181], ["O", "1a", 0.1089, 0.505, 0.3098], ["O", "1a", 0.3007, 0.1933, 0.8045], ["O", "1a", 0.3989, 0.1902, 0.3172], ["O", "1a", 0.6018, 0.91, 0.8107], ["O", "1a", 0.7853, 0.9049, 0.3196], ["O", "1a", 0.8987, 0.5106, 0.8154]], "relaxed_in": "r²SCAN+U (U = 2.7 eV on Mo)", "starting_structure": "a calculated one from the Alexandria database"}, "values": {"mean_charges_e": {"Mg": 1.76, "Sc": 2.1, "Mo": 2.32, "O": -1.38}, "mean_basin_volumes_Å3": {"Mg": 4.8, "Sc": 8.5, "Mo": 10.7, "O": 13.5}}, "ground_state": {"method": "r²SCAN+U", "program": "our DFT code", "energy_above_hull_meV_per_atom": 53, "magnetic_order": "antiferromagnetic"}, "run_times": {"this_property": ["Our DFT code, r²SCAN+U single point with Bader charges (20 atoms, 196 k-points, spin-polarised): 80 s on 16 vCPUs (AMD EPYC)."]}}